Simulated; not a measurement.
{"formula": "La2Cu2O2SeS", "space_group": "P4mm", "property": "Seebeck coefficient against doping and temperature", "of": {"carriers": "holes"}, "method": {"name": "Boltzmann equation at a constant relaxation time, on HSE06's bands with spin–orbit coupling", "program": "The DFT code and BoltzTraP2 26.3.1", "known_error": "In our only tests with gaps over 1 eV in r²SCAN, on three oxides and TiCoSb, whose gaps reach 2.2 eV, it fell short of all 14 measured coefficients, typically by a third. Our tests had bands that were fitted to HSE06's levels at fewer k-points. Our checks add no k-points between the lines that a note describes, so a value can occasionally be off by several times what they show, above all where many bands cross near an edge, as in a supercell."}, "notes": ["Each mass is that of one parabolic band with as many holes and the same conductivity or Seebeck coefficient.", "The values without an axis are for grains of all orientations side by side.", "While one sign of carrier conducts, the coefficient depends on how the relaxation time changes with energy, and not on its length. The second set of values has scattering in proportion to the density of states, which in doped crystals missed measurements by more, nearly always falling short, and sometimes had the wrong sign.", "Doping only moves the Fermi level in the static crystal's bands, which is crude at 10²¹ per cm³. Phonon drag and polarons are left out, and whether the crystal can be so doped or so heated isn't calculated.", "The remaining notes are on the crystal's structure and ground state.", "r²SCAN binds monovalent Cu in oxides too weakly against divalent Cu and the metal, by about 0.1 eV for each Cu atom in our test against measurement. So it makes Cu₂O unstable against CuO and Cu, though the real one is stable.", "r²SCAN puts Cu's and Ag's filled d levels too high, so such a compound's gap is typically 0.6 to 1.1 eV too narrow, and can close."], "structure": {"cell": {"a": 4.017, "c": 8.691}, "sites": [["La", "1a", 0, 0, 0], ["La", "1b", 0.5, 0.5, 0.2883], ["Cu", "2c", 0.5, 0, 0.6621], ["O", "2c", 0.5, 0, 0.1439], ["Se", "1a", 0, 0, 0.485], ["S", "1b", 0.5, 0.5, 0.8097]], "relaxed_in": "r²SCAN", "starting_structure": "a calculated one from the Materials Project"}, "values": {"net_doping_per_cm3": [1e+18, 1e+19, 1e+20, 1e+21], "seebeck_coefficient_microvolt_per_K": {"300 K": [514, 322, 163, 59], "600 K": [646, 448, 260, 104], "900 K": [708, 510, 316, 139]}, "seebeck_coefficient_with_scattering_by_density_of_states_microvolt_per_K": {"300 K": [423, 230, 78, 37], "600 K": [547, 351, 172, 66], "900 K": [623, 426, 237, 92]}, "seebeck_coefficient_by_axis_microvolt_per_K": {"a": {"300 K": [517, 324, 166, 61], "600 K": [649, 452, 264, 105], "900 K": [711, 513, 318, 139]}, "c": {"300 K": [493, 298, 130, 15], "600 K": [595, 398, 208, 66], "900 K": [665, 468, 275, 134]}}, "conductivity_over_relaxation_time_1e18_per_ohm_m_s": {"300 K": [0.029, 0.29, 2.6, 21], "600 K": [0.024, 0.24, 2.3, 20], "900 K": [0.021, 0.21, 2.1, 19]}, "conductivity_over_relaxation_time_by_axis_1e18_per_ohm_m_s": {"a": {"300 K": [0.04, 0.39, 3.6, 30], "600 K": [0.034, 0.33, 3.2, 29], "900 K": [0.03, 0.3, 3.0, 27]}, "c": {"300 K": [0.0085, 0.083, 0.67, 2.5], "600 K": [0.0052, 0.051, 0.45, 2.3], "900 K": [0.0036, 0.036, 0.34, 2.3]}}, "fermi_level_below_the_valence_band_top_eV": {"300 K": [-0.08, -0.02, 0.06, 0.21], "600 K": [-0.24, -0.12, 0.01, 0.19], "900 K": [-0.43, -0.25, -0.06, 0.17]}, "conductivity_mass_in_electron_masses": {"300 K": [0.96, 0.97, 1.1, 1.4], "600 K": [1.2, 1.2, 1.2, 1.4], "900 K": [1.3, 1.3, 1.3, 1.5]}, "seebeck_mass_in_electron_masses": {"300 K": [1.2, 1.2, 1.5, 2.0], "600 K": [1.6, 1.6, 1.7, 1.9], "900 K": [1.8, 1.8, 1.8, 1.8]}, "highest_power_factor_over_relaxation_time_1e10_W_per_m_K2_s": {"300 K": 8.6, "600 K": 23, "900 K": 36}, "doping_at_that_power_factor_per_cm3": {"300 K": 4e+20, "600 K": 6e+20, "900 K": 8e+20}, "seebeck_coefficient_at_that_power_factor_microvolt_per_K": {"300 K": 99, "600 K": 140, "900 K": 155}, "with_a_coefficient_of_at_least_100_microvolt_per_K": {"highest_power_factor_over_relaxation_time_1e10_W_per_m_K2_s": {"300 K": 8.6}, "doping_at_that_power_factor_per_cm3": {"300 K": 4e+20}, "seebeck_coefficient_at_that_power_factor_microvolt_per_K": {"300 K": 100}}, "gap_of_these_bands_eV": 2.74}, "ground_state": {"method": "r²SCAN", "program": "dft", "energy_above_hull_meV_per_atom": 1, "magnetic_order": "none"}, "notes_on_the_results": {"notes": ["HSE06's levels were calculated at every k-point. A rough fit to them, from r²SCAN's bands, served only to choose the first of those k-points.", "The bands have a gap of 2.74 eV, against a gap of 1.85 eV in r²SCAN with spin–orbit coupling. HSE06 places f bands only roughly, so these results would be unreliable if the narrow f bands of La lay near a band edge, which this calculation doesn't tell.", "Within 0.3 eV of their top, the valence bands have maxima at Γ (one valley) and at Γ (one valley, 0.10 eV lower).", "The sums count the calculated bands' states within 1.2 eV of the band edges, with BoltzTraP2's limit on the Fermi function's argument (fd._FD_XMAX) set to 60. For the second set, our script finds the mean squared velocity at each energy in bins of 0.005 meV, on up to eight randomly shifted k-meshes.", "BoltzTraP2 interpolated the bands from 307 k-points that symmetry leaves distinct, and misses further points near the edges by about 1 meV. The crystal's lattice planes lie up to 8.7 Å apart, so each k-point near a band edge was put on a line of 12 across the zone, at right angles to those planes. As a check, the sums were repeated with lines of half as many, and with a Fourier series that is smoother from one line to the next, each time with other random shifts. That changes the given tables of Seebeck coefficients and conductivities by 1% or less, with a coefficient's size taken as at least 86 μV/K and at most 500.", "The highest power factor is sought among the dopings of 10¹⁷ to 10²¹ per cm³ that give the coefficient the carriers' own sign, and leave the Fermi level within 0.5 eV of the gap. At 300 K its coefficient is under 100 μV/K in size, so the carriers' own conduction of heat would leave a poor thermoelectric."]}, "run_times": {"this_property": ["r²SCAN+SOC single point with band energies, 3 runs (8 atoms, 64 k-points): from 14 s (bands at 40 k-points) to 16 s (bands at 53 k-points) on 16 vCPUs (AMD EPYC), summing to 44 s.", "r²SCAN+SOC single point with band energies, 2 runs (8 atoms, 64 k-points): 23 s (bands at 10 k-points) and 23 s (bands at 14 k-points) on 4 vCPUs (AMD EPYC).", "Gaussian-process model of a hybrid's correction to the bands, 5 runs: 2 to 3 s each on 4 vCPUs (Intel Xeon), summing to 12 s.", "HSE06+SOC single point with band energies, 4 runs (8 atoms, 32 k-points, light settings): from 85 s (bands at 16 k-points) to 1.7 min (bands at 20 k-points) on 16 vCPUs (AMD EPYC), summing to 6.2 min.", "HSE06+SOC single point with band energies, 2 runs (8 atoms, 32 k-points, light settings): 14 min (bands at 171 k-points) and 33 min (bands at 157 k-points) on 16 vCPUs (Intel Xeon).", "BoltzTraP2, band interpolation and Boltzmann transport, 3 runs (8 atoms, 16 bands): from 24 s to 39 s (both of those: 307 irreducible k-points) on 4 vCPUs (AMD EPYC), summing to 96 s.", "BoltzTraP2, band interpolation and search for valleys (8 atoms, 16 bands, 127 irreducible k-points): 3 s on 4 vCPUs (AMD EPYC).", "Together these used 15 vCPU-hours."]}}